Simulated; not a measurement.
{"formula": "RbTlAgF6", "space_group": "C2", "property": "a calculation that gave no result", "of": {"calculation": "magnetocrystalline anisotropy", "settings": {"functional": "r2SCAN", "self-consistent": false}}, "method": {"name": "magnetocrystalline anisotropy, for the crystal as relaxed in r²SCAN", "program": "dft"}, "notes": ["The remaining notes are on the crystal's structure and ground state.", "r²SCAN can choose the wrong magnetic order, or give one to a crystal that really has none."], "caution": "The crystal's structure or ground state is in some doubt; see the notes after the results.", "structure": {"cell": {"a": 6.139, "b": 9.863, "c": 5.916, "beta": 92.45}, "sites": [["Rb", "2a", 0, 0, 0], ["Tl", "2b", 0, 0.664, 0.5], ["Ag", "2b", 0, 0.3225, 0.5], ["F", "4c", 0.1398, 0.4866, 0.6841], ["F", "4c", 0.1681, 0.7934, 0.7313], ["F", "4c", 0.1881, 0.1749, 0.6804]], "relaxed_in": "r²SCAN", "starting_structure": "a calculated one from the Alexandria database"}, "ground_state": {"method": "r²SCAN", "program": "dft", "energy_above_hull_meV_per_atom": 59, "magnetic_order": "ferromagnetic", "kind_of_order_is_decided_in_this_method": false}, "notes_on_the_results": {"notes": ["The anisotropy is not settled, since second variation couldn't be solved, and self-consistent runs alone aren't made for an order of so low a symmetry. The finest k-mesh has 63 points, with a smearing of 0.05 eV.", "The remaining notes are on the crystal's structure and ground state.", "The magnetic order is undecided, since the lowest states are too close to rank with confidence.", "Without a U, the gap in r²SCAN of a compound with moments on an open d shell can be several times too narrow."]}, "run_times": {"this_calculation": ["r²SCAN single point with force-theorem magnetic anisotropy, stopped by an error (9 atoms, 63 k-points, spin-polarised): 32 s on 16 vCPUs (Intel Xeon).", "r²SCAN single point (9 atoms, 63 k-points, spin-polarised): 37 s on 4 vCPUs (Intel Xeon).", "pymatgen, Ewald sums of magnetic dipoles: 1 s on 4 vCPUs (Intel Xeon).", "Together these used 11 vCPU-minutes."]}}